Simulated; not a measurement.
{"formula": "PbAlO(BO3)", "space_group": "Pnma", "property": "the elastic constants, and the bulk, shear and Young's moduli", "method": {"name": "small strains, starting from the crystal as relaxed in vdW-DF-cx", "program": "VASP 6.6.1", "run_in": "vdW-DF-cx", "as_run": ["VASP strained the relaxed crystal, in vdW-DF-cx."], "by_quantity": ["bulk modulus: vdW-DF-cx, Hill's mean"], "in_general": "The cell is strained slightly along each independent direction, its atoms are relaxed, and the elastic constants are read from the stresses, in the ground state's own method and magnetic order. The moduli are Hill's means for a dense polycrystal at 0 K. They say how a perfect crystal gives at first, and nothing of when it yields or breaks. Our DFT code, VASP or ABINIT gives the forces and stresses, and our own scripts fit the constants to them. Outside our DFT code they also relax the atoms, and they correct VASP's stress for its cutoff."}, "notes": ["VASP strained the relaxed crystal, in vdW-DF-cx."], "caution": "Some of these results are doubtful; see the notes after them.", "structure": {"cell": {"a": 6.807, "b": 5.761, "c": 8.198}, "sites": [["Pb", "4c", 0.047, 0.25, 0.3602], ["Al", "4a", 0, 0, 0], ["B", "4c", 0.2714, 0.25, 0.7572], ["O", "4c", 0.1703, 0.25, 0.9042], ["O", "4c", 0.395, 0.25, 0.3919], ["O", "8d", 0.1759, 0.5421, 0.1836]], "relaxed_in": "vdW-DF-cx", "starting_structure": "a measured one from the Crystallography Open Database"}, "values": {"bulk_modulus_in_GPa": 86, "shear_modulus_in_GPa": 51, "Young's_modulus_in_GPa": 127}, "notes_on_the_results": {"notes": ["Elastic constants in GPa (atoms relaxed under strains of about 1%, x along a and y in the plane of a and b): C₁₁ = 87.9, C₁₂ = 36.4, C₁₃ = 89.3, C₂₂ = 231, C₂₃ = 70.0, C₃₃ = 157, C₄₄ = 91.0, C₅₅ = 74.9, C₆₆ = 56.4.", "A polycrystal, by Hill's mean: bulk modulus 86.2 GPa, shear modulus 50.7 GPa, Young's modulus 127 GPa, Poisson's ratio 0.25. The crystal is so anisotropic that the mean is only a rough guide, since Reuss's and Voigt's bounds put the shear modulus between 38.4 and 63.1 GPa."]}, "run_times": {"this_calculation": ["The learned potential PET-OMat, finite-difference Hessian to precondition DFT's relaxation, 7 runs (28 atoms): 9 to 18 s each on 4 vCPUs (Intel Xeon), summing to 77 s.", "VASP, vdW-DF-cx relaxation in a fixed cell for the elastic constants, 7 runs (28 atoms, 72 k-points): from 3.2 min (2 steps) to 12 min (6 steps) on 32 vCPUs, summing to 60 min.", "Together these used 32 vCPU-hours."]}}